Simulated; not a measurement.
{"formula": "Ba5SrPd4", "space_group": "C2/m", "property": "magnetic moments under pressure", "method": {"name": "r²SCAN, from cells of slightly less and more volume with the shape and atoms relaxed, at 0 K", "program": "dft", "known_error": "In our tests of r²SCAN on three strongly magnetic metals, the net moment's fall with pressure was within 12% of the measured one in two of them, but three times too small in YFe₂, and in 29 crystals whose d ln m/d ln V was 1 or more, another meta-GGA found no magnetic order in half, and typically differed by a factor of two in the rest."}, "caution": "The crystal's structure or ground state is in some doubt; see the notes after the results.", "structure": {"cell": {"a": 19.755, "b": 4.57, "c": 9.039, "beta": 104.01}, "sites": [["Ba", "2a", 0, 0, 0], ["Ba", "4i", 0.3357, 0, 0.6472], ["Ba", "4i", 0.3397, 0, 0.1784], ["Sr", "2c", 0, 0, 0.5], ["Pd", "4i", 0.1682, 0, 0.5955], ["Pd", "4i", 0.4996, 0, 0.7509]], "relaxed_in": "r²SCAN", "starting_structure": "a calculated one from the Alexandria database"}, "values": {"log_moment_slope_with_log_volume": -0.26, "hydrostatic_bulk_modulus_GPa": 18.6}, "ground_state": {"method": "r²SCAN", "program": "dft", "energy_above_hull_meV_per_atom": 53, "magnetic_order": "ferromagnetic", "kind_of_order_is_decided_in_this_method": false}, "notes_on_the_results": {"notes": ["With 2% less and more volume (steps of 0.02 in ln V), and the shape and atoms relaxed, in the same magnetic order, the pressure changes by +0.38 and −0.36 GPa, which is a bulk modulus of 18.6 GPa. Each 1% of volume changes a by 0.26%, b by 0.20% and c by 0.49%, and the angles too.", "The integral of the spin density's size, which is 0.10 μB per atom, changes by +0.48% when squeezed and by −0.54% when stretched, so d ln m/d ln V is −0.26. The net moment changes by +0.001 and −0.005 μB per formula unit.", "The remaining notes are on the crystal's structure and ground state.", "The magnetic order is undecided, since no order with opposed spins was tried. DFT often gives a metal weak moments that the real one lacks, so this one's may not be real."]}, "run_times": {"this_property": ["r²SCAN relaxation in a fixed cell, 7 runs (10 atoms, 240 k-points, spin-polarised): from 52 s (1 step) to 3.0 min (4 steps) on 16 vCPUs (Intel Xeon), summing to 13 min."]}}